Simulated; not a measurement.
{"formula": "CsCdAsBr6", "space_group": "P312", "property": "orbital make-up of the electronic states", "method": {"name": "r²SCAN+rVV10, with Löwdin's projections of the states", "program": "our DFT code", "known_error": "In our tests on 61 crystals, our DFT code and VASP agreed within 0.05 eV on a centre and 1 point on a share nine times in ten, but another choice of orbitals often changes a share by 10 to 60% of itself, and typically moves a centre by 0.1 eV, or by 0.3 for an early metal's d and 0.7 for a metal's p."}, "notes": ["Our DFT code projects the states on free atoms' orbitals, made orthogonal by Löwdin's method, and our own script averages over energy, so counts and shares are approximate.", "A shell's centre is the mean energy of the middle 80% of its filled states, over all its element's atoms, and its marks are the means around their 10% and 90% points. Its count includes its share of the bonds, so a formally empty shell has one too.", "In our tests against measurement (in arXiv:1505.05245 and arXiv:2007.11150), r²SCAN put the d states of Zn and Cd 1.6 to 3.2 eV too high.", "Energies are from the valence-band top, and states are counted down to −17 eV. A shell may have gaps between its marks, so its centre is a mean and needn't be a level. Weight in a distant band can pull a mark far out, and the centre too.", "The shares of the highest filled and the lowest empty state are means over any states that are degenerate with them. Those within 0.3 eV can differ, since a flatter band nearby can outweigh that state.", "The rest of the states lies in shells that aren't named, such as most elements' outer s, or in no orbital, as between the atoms. Most metals' empty p shells aren't projected on, so their neighbours' counts and shares take in part of that weight.", "The empty d shell of Cs isn't projected on, so the other atoms' shares take in part of that weight.", "These states are calculated without spin–orbit coupling, which would split Br 4p and Cs 5p.", "The remaining notes are on the crystal's structure and ground state.", "The gap of a halide in r²SCAN+rVV10 is typically 25 to 35% too narrow, by our tests."], "values": {"filled_shells": {"Cs 5p": {"electrons_per_atom": 6.0, "centre_eV": -6.89, "lower_mark_eV": -7.0, "upper_mark_eV": -6.8}, "Cd 4d": {"electrons_per_atom": 10.0, "centre_eV": -7.16, "lower_mark_eV": -7.3, "upper_mark_eV": -7.0}, "As 4s": {"electrons_per_atom": 2.0, "centre_eV": -9.17, "lower_mark_eV": -13.9, "upper_mark_eV": -0.2}, "As 4p": {"electrons_per_atom": 2.4, "centre_eV": null, "lower_mark_eV": null, "upper_mark_eV": -3.1}, "Br 4p": {"electrons_per_atom": 5.5, "centre_eV": -1.48, "lower_mark_eV": -3.6, "upper_mark_eV": -0.4}}, "shares_within_0.3_eV_of_the_valence_band_top_percent": {"Br 4p": 83, "As 4s": 16, "the rest": 1}, "shares_within_0.3_eV_of_the_conduction_band_bottom_percent": {"As 4p": 54, "Br 4p": 34, "the rest": 12}, "shares_of_the_highest_filled_state_percent": {"Br 4p": 83, "As 4s": 16, "the rest": 1}, "shares_of_the_lowest_empty_state_percent": {"As 4p": 54, "Br 4p": 33, "the rest": 13}}, "structure": {"cell": {"a": 6.947, "c": 8.138}, "sites": [["Cs", "1a", 0, 0, 0], ["Cd", "1d", "1/3", "2/3", 0.5], ["As", "1f", "2/3", "1/3", 0.5], ["Br", "6l", 0.3693, 0.0117, 0.6917]], "relaxed_in": "r²SCAN+rVV10", "starting_structure": "a calculated one from the Alexandria database"}, "ground_state": {"method": "r²SCAN+rVV10", "program": "our DFT code", "energy_above_hull_meV_per_atom": 82, "magnetic_order": "none"}, "notes_on_the_results": {"notes": ["Part of As 4p lies far down, among the s bands, which pull its lower mark down to −11.9 eV, and can pull its centre too, which comes out at −4.19 eV, so neither is given as a value.", "The highest energy at which Cs 5p holds most of the states is −6.80 eV, and the next band begins 2.95 eV above that."]}, "run_times": {"this_property": ["Our DFT code, r²SCAN+rVV10 single point with density of states (9 atoms, 48 k-points, 567-point k-mesh for the density of states): 23 s on 16 vCPUs (Intel Xeon)."]}}